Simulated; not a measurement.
{"formula": "CdTe", "space_group": "F-43m", "property": "the electronic and static permittivities, Born charges and optical vibrations at Γ", "method": {"name": "the dielectric response, starting from the crystal as relaxed in LDA", "program": "our DFT code", "run_in": "LDA", "as_run": ["Our DFT code calculated the response to a field and the vibrations at Γ by perturbation theory in LDA, for the relaxed crystal. The k-mesh may be coarse for the vibrations. It wasn't refined further, since a small error in their forces would change the static permittivity by under 4%."], "by_quantity": ["birefringence: LDA, of the electrons alone, at long wavelengths; in size", "refractive index: LDA, of the electrons alone, at long wavelengths"], "in_general": "Perturbation theory gives the electronic permittivity and, except in most magnets, the Born charges. Where it can't take the ground state's functional, another stands in. Harmonic vibrations give the ions' part. Against measurements, r²SCAN's electronic permittivity was typically 5% off (HSE06's 2%), at worst 31% high or 66% low, and the top frequency 3%. Across 120 crystals, r²SCAN's static permittivity was typically 4% off below 20, and 21% above. Our DFT code gives the electrons' response and force constants. A repeat uses VASP. Our own scripts take slopes where runs give only forces or Berry phases, impose symmetry and sum rules, find the modes, and apply Gonze and Lee's formulas.", "caveats": ["In our tests r²SCAN's ε∞ was 7% above measurement in GaAs, but 29% in Cu₂O, whose band edge has d states."]}, "notes": ["Our DFT code calculated the response to a field and the vibrations at Γ by perturbation theory in LDA, for the relaxed crystal. The k-mesh may be coarse for the vibrations. It wasn't refined further, since a small error in their forces would change the static permittivity by under 4%."], "caution": "Some of these results are doubtful; see the notes after them.", "values": {"electronic_permittivity": 9.29, "static_permittivity": 11.9, "refractive_index": 3.047, "birefringence": 0, "lowest_optical_vibration_at_Γ_in_cm⁻¹": 148, "highest_vibration_at_Γ_without_the_longitudinal_shift_in_cm⁻¹": 148, "highest_vibration_at_Γ_with_the_longitudinal_shift_in_cm⁻¹": 167}, "structure": {"cell": {"a": 6.41}, "sites": [["Cd", "4a", 0, 0, 0], ["Te", "4c", 0.25, 0.25, 0.25]], "relaxed_in": "LDA", "starting_structure": "a measured one from the Crystallography Open Database"}, "notes_on_the_results": {"notes": ["Electronic permittivity ε∞, with the ions held: 9.29. Well below the gap and above the vibrations, the mean gives a refractive index of 3.047. In LDA, whose gaps are usually too narrow, the least direct gap is only 0.61 eV, so the index and the figures that follow from it may be too large. In our tests r²SCAN's ε∞ was 7% above measurement in GaAs, but 29% in Cu₂O, whose band edge has d states.", "Born charges in e, as means over directions: Cd +2.14, Te −2.14.", "Static permittivity, with the ions free and the cell held: 11.9. The ions' part comes from the vibration at 148 cm⁻¹, whose kinetic energy is 53% Cd and 47% Te.", "Optical vibrations at Γ, without the longitudinal shift, in cm⁻¹: 148* (×3). Those marked * are infrared-active. With the field that a long polar wave brings, the highest frequency in any direction is 167 cm⁻¹."], "on_the_method": {"caveats": ["In LDA, whose gaps are usually too narrow, the least direct gap is only 0.61 eV, so the index and the figures that follow from it may be too large."]}}, "run_times": {"this_calculation": ["Our DFT code, LDA DFPT Γ-point phonons, permittivity and Born charges with their ground state (2 atoms, 8×8×8 k-mesh, 10×10×10 non-uniform k-mesh for the field's response in a reduced basis): 26 s on 4 vCPUs (Intel Xeon)."]}}